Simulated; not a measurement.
{"formula": "K3NaIrO6", "space_group": "R-3c", "property": "electric field gradients and quadrupole couplings", "method": {"name": "r²SCAN", "program": "dft", "known_error": "These runs use the DFT code's usual PAW data, as the ground state did."}, "notes": ["The gradients are for atoms at rest. Vzz is the tensor's principal value of largest size. A coupling is the size of eQVzz/h, for the isotope's tabulated quadrupole moment Q (Stone, IAEA, INDC(NDS)-0833, 2021).", "Spin–orbit coupling is left out, which can move the gradients at and beside Ir. In our tests it moved some heavy elements' by next to nothing, and Bi's in Bi₂Se₃ by over half.", "The gradient at Ir depends on how its open d shell is filled, which spin–orbit coupling, left out here, can change. In our tests on four salts of Fe with nearly degenerate d orbitals, the splittings were mostly 1.6 to 3 times too large.", "The remaining notes are on the crystal's structure and ground state.", "The magnetic orders were compared without spin–orbit coupling, which is strong on Ir, and can change which is lowest.", "r²SCAN can choose the wrong magnetic order, or give one to a crystal that really has none."], "caution": "Some of these results are doubtful; see the notes after them.", "values": {"sites": {"K": {"Vzz_1e21_V_per_m2": -1.94, "asymmetry": 0.54, "isotope": "39K", "quadrupole_coupling_size_MHz": 2.83, "highest_NQR_line_MHz": 1.48}, "Na": {"Vzz_1e21_V_per_m2": -1.65, "asymmetry": 0.04, "isotope": "23Na", "quadrupole_coupling_size_MHz": 4.15, "highest_NQR_line_MHz": 2.08}, "Ir": {"Vzz_1e21_V_per_m2": -33.3, "asymmetry": 0.07, "Vzz_axis": "along c", "isotope": "191Ir", "quadrupole_coupling_size_MHz": 658, "highest_NQR_line_MHz": 329}, "O": {"Vzz_1e21_V_per_m2": -5.36, "asymmetry": 0.91, "isotope": "17O", "quadrupole_coupling_size_MHz": 3.32, "highest_NQR_line_MHz": 0.891}}}, "structure": {"cell": {"a": 10.155, "c": 11.671}, "sites": [["K", "18e", 0.354, 0, 0.25], ["Na", "6a", 0, 0, 0.25], ["Ir", "6b", 0, 0, 0], ["O", "36f", 0.0169, 0.1579, 0.4066]], "relaxed_in": "r²SCAN", "starting_structure": "a calculated one from the Open Quantum Materials Database"}, "ground_state": {"method": "r²SCAN", "program": "dft", "energy_above_hull_meV_per_atom": 23, "magnetic_order": "antiferromagnetic", "kind_of_order_is_decided_in_this_method": false}, "notes_on_the_results": {"notes": ["Among the atoms of Ir, Vzz lies along 2 different directions.", "By Löwdin's projections in the DFT code, Ir's d orbitals hold 6.38 electrons, and dxy + dx²−y² − (dxz + dyz)/2 − dz² is −0.26, with z along the axis of Vzz. These counts move charge from anions to cations, so they compare only between sites with like neighbours, and to about 0.03 electron. A positive imbalance makes Vzz more positive, but uneven p orbitals, which aren't counted, often outweigh it.", "The gradient at Ir is less sure than the known error says.", "The gradients are those of the magnetic state, whose order, uneven filling of the orbitals or slight distortion can give a site a gradient or an asymmetry that the structure's symmetry forbids. Where it makes a site's atoms differ, the largest is given. Vzz runs from −5.36 to +5.05 at O. An NQR line leaves out the hyperfine field of that order, which would split it.", "Where the asymmetry is near 1, Vzz's sign and axis say little.", "The remaining notes are on the crystal's structure and ground state.", "The magnetic order is undecided, since the lowest states are too close to rank with confidence.", "In its magnetic order, a distortion shifts atoms by up to 0.01 Å, which is averaged out in the structure that is given.", "Without a U, the gap in r²SCAN of a compound with moments on an open d shell can be several times too narrow.", "We don't give the band gap with spin–orbit coupling, which is in doubt."]}, "run_times": {"this_property": ["r²SCAN single point with electric field gradients (44 atoms, 160 k-points, spin-polarised): 3.0 min on 16 vCPUs (Intel Xeon).", "r²SCAN single point with electric field gradients on a coarser k-mesh as a check (44 atoms, 72 k-points, spin-polarised): 3.9 min on 16 vCPUs (Intel Xeon).", "r²SCAN single point (44 atoms, 250 k-points, spin-polarised): 10 min on 16 vCPUs (AMD EPYC).", "Together these used 4.5 vCPU-hours."]}}